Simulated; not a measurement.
{"formula": "KGaUBr6", "space_group": "P-31c", "property": "Bader charges", "method": {"name": "r²SCAN+U (U = 1 eV on uranium), with Bader's analysis of the density", "program": "our DFT code", "known_error": "In our tests on over 100 crystals, our DFT code's and VASP's mean charges of an element differed by 0.01 e in the median, and by about 0.3 e at most, in perchlorates, where our DFT code's match a calculation with all the electrons."}, "notes": ["A Bader charge is not an oxidation state: in a salt it's usually smaller, and in an alloy it also counts how the atoms share the space.", "Our own script averages the atoms' charges, and gives any maximum of the density on a bond between two like atoms of a non-metal or metalloid to those atoms.", "The values leave out spin–orbit coupling.", "The remaining notes are on the crystal's structure and ground state.", "The ground state's moments on uranium are the spins alone, without the orbital moments that spin–orbit coupling brings. The real moments on uranium, and their order, may be quite different, or they may vanish.", "In our tests on UO₂, CeO₂ and CeF₃, the gap in r²SCAN+U was about 1 to 3 eV too narrow (against the measured gaps in Chen and Kaltsoyannis, J. Phys. Chem. C 126, 11426, 2022; Lukens et al., Chemical Science, 2023; and Itoh et al., Journal of Luminescence, 2009).", "With spin–orbit coupling a gap in r²SCAN+U is usually too narrow, so it needn't be nearer the real one than the gap without.", "r²SCAN+U can choose the wrong magnetic order, or give one to a crystal that really has none."], "caution": "The crystal's structure or ground state is in some doubt; see the notes after the results.", "structure": {"cell": {"a": 7.708, "c": 13.552}, "sites": [["K", "2b", 0, 0, 0], ["Ga", "2c", "1/3", "2/3", 0.25], ["U", "2d", "2/3", "1/3", 0.25], ["Br", "12i", 0.0294, 0.378, 0.6312]], "relaxed_in": "r²SCAN+U (U = 1 eV on uranium)", "starting_structure": "a calculated one from the Alexandria database"}, "values": {"mean_charges_e": {"K": 0.87, "Ga": 0.7, "U": 2.26, "Br": -0.64}, "mean_basin_volumes_Å3": {"K": 23.5, "Ga": 24.4, "U": 20.4, "Br": 43.9}}, "ground_state": {"method": "r²SCAN+U", "program": "our DFT code", "energy_above_hull_meV_per_atom": 102, "magnetic_order": "ferromagnetic", "kind_of_order_is_decided_in_this_method": false}, "notes_on_the_results": {"notes": ["The basins leave out 5% of the cell, where the density is under 0.001 electrons per bohr³.", "The remaining notes are on the crystal's structure and ground state.", "The magnetic order is undecided, since the lowest states are too close to rank with confidence. The spins lie 7.7 Å or more apart and hardly couple, so they would be paramagnetic at all but the lowest temperatures."]}, "run_times": {"this_property": ["Our DFT code, r²SCAN+U single point with Bader charges (18 atoms, 75 k-points, spin-polarised): 45 s on 16 vCPUs (Intel Xeon)."]}}